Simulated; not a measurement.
{"material": "amorphous SiO₂/largely crystalline HfO₂ with an oxide layer of 75% Ho and 25% Ce", "family": "dipole layers between amorphous silica and largely crystalline hafnia", "design": {"dopant": "Ho", "codopant": "Ce", "share": 25}, "added_cations_1e14_per_cm2": {"Ce": 1.81, "Ho": 5.44}, "method": "Learned potentials made this structure. NEP89 quenched the two films, and PET-MAD relaxed them, and then, with every mass set to 25 u, melted the middle of the stack at 5000 K, held it at 3200 K for 4.5 ps, cooled it to 1400 K in 9 ps and then to 100 K, and relaxed it. r²SCAN in our DFT code at 500 eV (PAW, Γ point, dipole correction) then relaxed it for up to 12 steps, towards 0.12 eV/Å. Atoms tagged 0 stayed where the potentials put them, and those tagged 2 moved as one body. The undoped stacks' and crystalline oxides' values were calculated beforehand in our DFT code, with the same PAW files. A threshold shift is the vacuum step of a blank, which is the same stack with a layer of HfO₂, less this stack's. The learned potential is poor for open 4f shells, so it melted Y in place of Ho, and only the DFT relaxation tells the two apart. There Ho is trivalent, with its 4f electrons held in the core, so their levels are left out of the gap.", "check_against_measurements": "This method missed its check: for six elements, differences between mean shifts were 0.32 V off, where 0.25 was allowed and predicting no change gives 0.44. That supports a large change's direction, and not its size. The other quantities are unchecked. No measured shift was compared for Ce. No measured shift was compared for Ho.", "limits": "There is no silicon channel, gate metal or fixed charge, and the layer was put at the interface by hand. The potentials have no explicit long-range electrostatics. PET-MAD's energies favour large dipoles more than r²SCAN's do, so it probably exaggerates differences between layers. The slab's free faces can set its gap. The melt's height is fixed by an assumed volume for each oxide, which the added thickness mostly repeats.", "note": "This is one small glass. Its step scatters from glass to glass by 0.6 to 1.2 V, depending on the layer, so only the mean of many is a prediction. A state's shares are as our DFT code divides it among the atoms, and another division would give other shares.", "caution": "Some of these results are doubtful; see the notes after them.", "zero_of_the_shifts": "The blank only adds HfO₂ to HfO₂, which should shift nothing, yet its vacuum step lies 0.26 ± 0.05 V from that of the stack with no layer, for an unknown cause. So the zero of these shifts is unsure by about that much, and those from the blank were mostly more negative than the measured ones.", "threshold_shift_of_all_cells_V": {"mean": -0.411, "standard_error": 0.067, "cells": 126, "mean_from_the_stack_with_no_layer": -0.133}, "r2SCAN": {"vacuum_step_hafnia_less_silica_eV": -0.874, "slab_gap_eV": 1.201, "highest_filled_state_shares": {"Si": 0.01, "O": 0.94, "Hf": 0.01, "Ho": 0.02, "Ce": 0.01}, "lowest_empty_state_shares": {"Si": 0.0, "O": 0.04, "Hf": 0.0, "Ho": 0.0, "Ce": 0.96}, "threshold_shift_V": -0.753, "largest_force_left_eV_per_angstrom": 0.58, "dopants": {"Ce": {"effective_coordination_number": 4.3, "oxygen_bond_angstrom": 2.196, "share_of_its_oxygens_on_Si": 0.6, "share_of_its_oxygens_on_Hf": 0.3}, "Ho": {"effective_coordination_number": 5.49, "oxygen_bond_angstrom": 2.266, "share_of_its_oxygens_on_Si": 0.54, "share_of_its_oxygens_on_Hf": 0.46}}, "Si_O_Si_bridges": 40, "oxygens_on_one_Si": 16, "O_O_bonds": 0}, "structure_from_the_learned_potentials": {"cell_angstrom": [10.5, 10.5, 29.0], "elements": "Si Si O O Si O O Si O Si Si Si O O O O Si Si O O O O Si O O O O O Si O Si O O O O O Si O Si O Si O O O O O O O O O Si O Si Si Si Si O Si O O O O O Si Si O O O O O O Si O O O O O O Hf O O O O O Hf O O Hf O Hf O O Hf O O O Hf Hf O Hf Hf O O Hf O O O O Hf Hf O Hf Hf Hf O O O O Hf O O O O O O O Hf O Hf Hf O O Hf O O O O Hf Hf Hf O Hf O O O O Ho O O Ho Ho Ce Ho Ho O O O O O Ce O Ho O O O", "tags": "100111101110010111010010101001011010100111000111111010001110000100111010112212212112222221111121121222211212222121211112221111112122212121211122111111111111111111111", "positions_angstrom": [[8.142, 5.95, 16.554], [10.06, 7.42, 6.262], [2.42, 7.739, 7.4], [3.889, 7.838, 9.618], [9.732, 7.02, 12.842], [0.709, 3.434, 9.47], [5.454, 1.15, 10.643], [6.4, 3.985, 6.808], [7.92, 0.817, 10.806], [5.237, 2.772, 10.837], [5.656, 2.308, 15.278], [7.18, 6.887, 5.955], [9.618, 8.591, 7.313], [2.1, 1.427, 10.471], [2.889, 2.609, 8.324], [1.073, 9.618, 10.244], [1.326, 2.839, 10.866], [7.169, 4.769, 9.567], [6.654, 5.325, 5.865], [0.102, 2.477, 11.84], [2.307, 5.9, 5.604], [6.117, 7.909, 5.225], [4.946, 6.903, 10.484], [0.992, 3.598, 6.798], [4.343, 3.733, 9.867], [8.722, 7.001, 5.396], [0.408, 7.688, 11.898], [6.251, 1.048, 8.372], [8.091, 9.01, 7.678], [5.84, 7.942, 11.341], [3.432, 8.661, 8.25], [4.663, 3.325, 12.262], [9.515, 0.526, 15.436], [0.709, 1.144, 8.246], [8.525, 5.004, 10.39], [4.889, 4.062, 7.378], [3.561, 4.595, 12.29], [2.571, 5.163, 8.079], [4.986, 8.916, 5.85], [6.18, 7.098, 13.818], [1.684, 0.306, 9.316], [0.554, 3.077, 14.647], [0.806, 8.001, 5.358], [0.138, 6.085, 7.022], [6.625, 2.439, 6.227], [8.597, 1.526, 13.14], [8.278, 7.339, 12.225], [2.232, 3.95, 11.597], [10.004, 7.481, 14.37], [6.003, 5.935, 9.628], [6.834, 7.964, 12.649], [2.778, 10.134, 8.243], [0.712, 9.281, 11.828], [1.266, 2.675, 8.133], [3.678, 4.028, 8.444], [6.469, 0.862, 6.747], [4.397, 1.252, 15.01], [8.286, 0.19, 12.281], [9.284, 5.046, 15.866], [7.447, 4.266, 8.007], [7.717, 10.283, 6.691], [4.834, 8.659, 7.456], [3.55, 8.438, 5.163], [6.754, 0.413, 9.758], [1.484, 5.181, 6.853], [7.299, 7.582, 7.441], [6.712, 3.445, 10.537], [7.491, 9.514, 9.159], [1.938, 4.685, 16.444], [5.354, 0.035, 5.822], [7.205, 9.598, 12.821], [2.321, 7.546, 5.785], [2.8, 9.729, 18.127], [8.08, 2.802, 18.075], [3.725, 4.496, 23.786], [6.17, 7.991, 23.833], [7.894, 1.01, 20.097], [6.49, 6.239, 22.021], [7.607, 0.991, 22.301], [1.354, 8.272, 16.345], [3.769, 6.236, 21.825], [7.913, 7.572, 16.48], [2.678, 8.064, 20.179], [9.024, 9.738, 21.824], [7.607, 4.49, 22.307], [8.978, 7.991, 23.782], [3.724, 0.992, 23.776], [2.358, 7.988, 22.303], [6.165, 0.986, 23.826], [1.476, 4.554, 18.406], [5.17, 0.971, 19.912], [10.439, 1.003, 19.886], [9.33, 9.775, 19.696], [8.225, 5.884, 18.213], [8.972, 0.993, 23.778], [5.628, 6.342, 18.23], [1.476, 7.955, 18.421], [10.272, 6.238, 23.41], [10.459, 8.022, 19.926], [2.358, 4.49, 22.307], [5.023, 9.737, 23.405], [6.489, 2.741, 22.019], [1.244, 9.739, 22.023], [6.601, 4.48, 18.554], [6.793, 5.068, 16.372], [6.169, 4.486, 23.837], [0.294, 6.266, 18.167], [9.017, 2.744, 21.825], [5.021, 6.237, 23.413], [2.355, 0.991, 22.306], [3.768, 2.747, 21.827], [9.451, 6.23, 19.771], [7.61, 7.988, 22.307], [4.044, 2.747, 19.712], [1.239, 6.238, 22.016], [0.193, 9.745, 18.109], [6.878, 2.955, 14.376], [7.907, 7.968, 20.053], [9.35, 2.757, 19.672], [8.976, 4.496, 23.783], [3.771, 9.736, 21.821], [1.238, 2.739, 22.016], [2.615, 0.992, 20.104], [5.138, 4.546, 19.984], [2.634, 4.414, 20.122], [0.285, 2.754, 18.078], [1.404, 0.994, 18.375], [8.065, 9.788, 18.089], [10.271, 9.738, 23.412], [4.141, 6.34, 19.743], [0.92, 7.987, 23.833], [0.914, 0.991, 23.835], [5.02, 2.739, 23.412], [5.537, 2.779, 18.304], [0.919, 4.487, 23.833], [10.448, 4.478, 19.94], [3.728, 7.99, 23.775], [4.077, 9.761, 19.708], [10.269, 2.74, 23.41], [6.69, 8.12, 18.418], [5.236, 8.09, 19.951], [6.631, 1.018, 18.395], [6.494, 9.738, 22.013], [9.018, 6.241, 21.825], [6.641, 1.471, 16.351], [7.865, 4.426, 20.193], [2.737, 2.782, 15.763], [4.095, 5.905, 11.454], [9.762, 10.007, 12.177], [0.316, 1.105, 13.798], [0.696, 5.339, 14.848], [3.14, 9.567, 15.73], [4.992, 5.875, 15.203], [9.685, 9.025, 16.139], [9.927, 5.378, 12.873], [5.518, 9.75, 18.06], [3.237, 5.035, 13.806], [1.634, 9.91, 12.993], [1.797, 0.782, 16.179], [8.704, 3.671, 12.113], [2.81, 6.33, 18.298], [8.586, 2.555, 15.818], [4.758, 3.628, 15.721], [2.812, 2.649, 18.073], [4.143, 7.894, 15.711]]}, "structure_after_r2SCAN": {"cell_angstrom": [10.5, 10.5, 29.0], "elements": "Si Si O O Si O O Si O Si Si Si O O O O Si Si O O O O Si O O O O O Si O Si O O O O O Si O Si O Si O O O O O O O O O Si O Si Si Si Si O Si O O O O O Si Si O O O O O O Si O O O O O O Hf O O O O O Hf O O Hf O Hf O O Hf O O O Hf Hf O Hf Hf O O Hf O O O O Hf Hf O Hf Hf Hf O O O O Hf O O O O O O O Hf O Hf Hf O O Hf O O O O Hf Hf Hf O Hf O O O O Ho O O Ho Ho Ce Ho Ho O O O O O Ce O Ho O O O", "tags": "100111101110010111010010101001011010100111000111111010001110000100111010112212212112222221111121121222211212222121211112221111112122212121211122111111111111111111111", "positions_angstrom": [[8.57, 6.189, 16.256], [10.06, 7.42, 6.262], [2.42, 7.739, 7.4], [3.903, 7.851, 9.614], [9.827, 7.063, 12.695], [0.663, 3.467, 9.412], [5.519, 1.143, 10.657], [6.4, 3.985, 6.808], [8.017, 0.877, 10.76], [5.26, 2.76, 10.813], [6.113, 2.654, 14.892], [7.18, 6.887, 5.955], [9.618, 8.591, 7.313], [2.065, 1.479, 10.46], [2.889, 2.609, 8.324], [1.146, 9.621, 10.204], [1.285, 2.911, 10.806], [7.182, 4.787, 9.558], [6.654, 5.325, 5.865], [0.082, 2.568, 11.793], [2.307, 5.9, 5.604], [6.117, 7.909, 5.225], [4.989, 6.931, 10.453], [0.992, 3.598, 6.798], [4.368, 3.728, 9.847], [8.722, 7.001, 5.396], [0.553, 7.689, 11.785], [6.251, 1.048, 8.372], [8.091, 9.01, 7.678], [5.899, 7.978, 11.284], [3.432, 8.661, 8.25], [4.623, 3.301, 12.211], [9.949, 0.752, 15.351], [0.709, 1.144, 8.246], [8.506, 5.05, 10.405], [4.889, 4.062, 7.378], [3.576, 4.603, 12.182], [2.571, 5.163, 8.079], [4.986, 8.916, 5.85], [6.408, 7.16, 13.732], [1.705, 0.334, 9.301], [0.665, 3.247, 14.445], [0.806, 8.001, 5.358], [0.138, 6.085, 7.022], [6.625, 2.439, 6.227], [8.726, 1.506, 13.147], [8.41, 7.463, 12.042], [2.235, 4.036, 11.443], [10.186, 7.558, 14.193], [6.007, 5.946, 9.589], [6.968, 8.034, 12.528], [2.778, 10.134, 8.243], [0.828, 9.285, 11.781], [1.266, 2.675, 8.133], [3.678, 4.028, 8.444], [6.469, 0.862, 6.747], [4.888, 1.584, 14.67], [8.42, 0.235, 12.225], [9.774, 5.252, 15.772], [7.447, 4.266, 8.007], [7.717, 10.283, 6.691], [4.834, 8.659, 7.456], [3.55, 8.438, 5.163], [6.813, 0.439, 9.754], [1.484, 5.181, 6.853], [7.299, 7.582, 7.441], [6.717, 3.454, 10.511], [7.525, 9.532, 9.16], [2.269, 4.897, 16.088], [5.354, 0.035, 5.822], [7.303, 9.66, 12.724], [2.321, 7.546, 5.785], [3.203, 10.032, 17.723], [8.438, 3.082, 17.843], [4.154, 4.769, 23.407], [6.599, 8.263, 23.454], [8.305, 1.243, 19.699], [6.919, 6.511, 21.642], [8.036, 1.263, 21.922], [1.681, 8.544, 15.987], [4.198, 6.508, 21.446], [8.236, 7.784, 16.107], [3.11, 8.331, 19.773], [9.453, 10.011, 21.445], [8.036, 4.762, 21.928], [9.407, 8.263, 23.403], [4.153, 1.264, 23.397], [2.787, 8.26, 21.924], [6.594, 1.258, 23.447], [1.855, 4.834, 18.044], [5.591, 1.241, 19.523], [10.878, 1.278, 19.511], [9.74, 10.039, 19.331], [8.542, 6.251, 17.92], [9.4, 1.265, 23.399], [5.929, 6.582, 17.693], [1.871, 8.229, 18.054], [10.701, 6.511, 23.031], [10.88, 8.301, 19.583], [2.787, 4.762, 21.928], [5.452, 10.009, 23.026], [6.918, 3.013, 21.64], [1.673, 10.012, 21.644], [7.01, 4.72, 18.212], [7.292, 5.215, 16.058], [6.598, 4.758, 23.458], [0.67, 6.562, 17.822], [9.446, 3.016, 21.446], [5.45, 6.51, 23.034], [2.784, 1.263, 21.926], [4.197, 3.019, 21.448], [9.858, 6.514, 19.419], [8.039, 8.261, 21.928], [4.427, 3.004, 19.328], [1.668, 6.51, 21.637], [0.607, 10.002, 17.763], [7.119, 3.382, 13.722], [8.32, 8.255, 19.691], [9.765, 3.008, 19.355], [9.405, 4.769, 23.404], [4.2, 10.009, 21.442], [1.667, 3.012, 21.637], [3.042, 1.263, 19.708], [5.548, 4.829, 19.595], [3.051, 4.696, 19.741], [0.552, 2.956, 17.584], [1.815, 1.239, 17.975], [8.495, 9.984, 17.691], [10.7, 10.01, 23.033], [4.52, 6.592, 19.34], [1.349, 8.259, 23.454], [1.343, 1.263, 23.455], [5.449, 3.011, 23.033], [5.902, 3.035, 17.914], [1.348, 4.759, 23.454], [10.853, 4.722, 19.531], [4.156, 8.262, 23.396], [4.503, 10.026, 19.302], [10.698, 3.012, 23.031], [7.106, 8.364, 18.031], [5.654, 8.313, 19.522], [7.028, 1.298, 17.996], [6.923, 10.01, 21.634], [9.446, 6.513, 21.445], [7.209, 1.96, 15.923], [8.287, 4.715, 19.84], [3.193, 3.083, 15.36], [4.154, 5.936, 11.44], [9.897, 10.039, 12.138], [0.539, 1.243, 13.622], [1.019, 5.459, 14.469], [3.406, 9.799, 15.278], [5.387, 6.178, 15.336], [10.021, 9.217, 15.874], [9.94, 5.428, 12.76], [5.958, 10.03, 17.692], [3.179, 4.964, 13.692], [1.791, 9.937, 12.911], [2.204, 1.101, 15.728], [8.605, 3.678, 12.182], [3.177, 6.563, 17.897], [9.401, 2.864, 15.859], [5.197, 3.951, 15.389], [3.15, 2.935, 17.698], [4.481, 8.2, 15.515]]}, "notes_on_the_results": {"known_limit": "Where our DFT code holds a lanthanide's 4f shell in the core, it uses pslibrary's PAW files with an added f projector. That projector was set by agreement with VASP, so a repeat in VASP isn't wholly independent. "}, "run_times": ["melt and quench of 2 cells with the learned potential PET-MAD, 64 runs (165 atoms): 2,097 to 5,542 s each on 4 vCPUs (AMD EPYC, Intel Xeon).", "r²SCAN relaxation in our DFT code, 128 runs (165 atoms): 341 to 6,477 s each on 16 vCPUs (AMD EPYC, Intel Xeon).", "HSE06 single point in our DFT code, 4 runs (165 atoms): 601 to 777 s each on 16 vCPUs (AMD EPYC)."]}